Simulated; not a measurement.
{"formula": "Cu5Zn2Ga", "space_group": "I4/mmm", "property": "relaxed structure and formation energy", "method": {"name": "r²SCAN", "program": "dft", "known_error": "On alloys and other crystals with few anions or none in our tests, it missed measured formation enthalpies by 0.05 eV per atom and volumes by 1.5% on average. Its competing phases and elements may have used any of our builds. Put on one zero, their energies agreed within 0.13 meV per atom in nine of ten, but about one magnetic run in fifty ended in another state."}, "notes": ["A learned potential took the relaxation's first steps, and DFT finished it. No distortion of lower symmetry was looked for, except any that an order of spins or orbitals brings, so the crystal may be unstable against one.", "The hull is built from a list of measured and predicted phases of these elements, in the same method. Most of those were relaxed by a learned potential and then loosely by DFT, which in a few left the potential's cell as it was.", "In our tests the cohesive energies of 22 transition metals missed by 0.4 eV per atom on average, and a compound carries its elements' errors in proportion.", "The states at the Fermi level are averaged over about 0.1 eV.", "A label such as Cu1 counts that element's sites, in the structure's order.", "The formation energy is relative to fcc Cu, hcp Zn and α-Ga.", "Our list of phases has no other structure of this formula, so none was compared."], "structure": {"cell": {"a": 3.736, "c": 14.088}, "sites": [["Cu", "2a", 0, 0, 0], ["Cu", "8g", 0, 0.5, 0.1242], ["Zn", "4e", 0, 0, 0.2478], ["Ga", "2b", 0, 0, 0.5]], "relaxed_in": "r²SCAN", "before_relaxation": {"source": "a calculated one from the Alexandria database", "space_group": "I4/mmm", "cell": {"a": 3.752, "c": 14.585}, "sites": [["Cu", "2a", 0, 0, 0], ["Cu", "8g", 0, 0.5, 0.1241], ["Zn", "4e", 0, 0, 0.2479], ["Ga", "2b", 0, 0, 0.5]]}}, "values": {"formation_energy_eV_per_atom": -0.099, "energy_above_hull_meV_per_atom": 9, "cohesive_energy_eV_per_atom": 3.26, "band_gap_eV": 0.0, "states_at_fermi_level_per_eV_per_atom": 0.26, "unenhanced_sommerfeld_coefficient_mJ_per_K2_per_mol_of_atoms": 0.62, "density_g_per_cm3": 8.75, "volume_Å3_per_atom": 12.29, "magnetic_order": "none", "dimensions_of_bonding": 3, "is_polar": false, "nearest_neighbours_Å": {"Cu–Zn": 2.55, "Cu–Cu": 2.56, "Cu–Ga": 2.56}, "neighbours": {"Cu1": "8 Cu at 2.56 Å and 4 Ga at 2.64 Å [cuboctahedron]", "Cu2": "4 Zn (2 at 2.55 and 2 at 2.60 Å), 6 Cu (2 at 2.56 and 4 at 2.64 Å) and 2 Ga at 2.56 Å [cuboctahedron]", "Zn": "8 Cu (4 at 2.55 and 4 at 2.60 Å) and 4 Zn at 2.64 Å [cuboctahedron]", "Ga": "12 Cu (8 at 2.56 and 4 at 2.64 Å) [cuboctahedron]"}, "shortest_distances_of_other_pairs_Å": {"Zn–Ga": 3.55, "Ga–Ga": 3.74}, "lowest_mixture_of_other_formulas": [{"formula": "Cu3Ga", "space_group": "P6_3/mmc", "share_of_atoms": 0.342, "formation_energy_eV_per_atom": -0.105, "structure_is_from": "the Materials Project"}, {"formula": "Cu5Zn8", "space_group": "I-43m", "share_of_atoms": 0.342, "formation_energy_eV_per_atom": -0.126, "structure_is_from": "the Materials Project"}, {"formula": "Cu6ZnGa", "space_group": "P-6m2", "share_of_atoms": 0.316, "formation_energy_eV_per_atom": -0.092, "structure_is_from": "OQMD"}], "energy_above_that_mixture_meV_per_atom": 9}, "notes_on_the_results": {"notes": ["The relaxed crystal is itself among the listed phases, one from Alexandria.", "No lower state came from starting with parallel spins."]}, "run_times": {"relaxation_and_ground_state": ["The learned potential PET-MAD, first guess at the structure, which DFT may not use (8 atoms): 17 s on 4 vCPUs (AMD EPYC).", "r²SCAN single point, 5 runs (8 atoms): from 8 s (100 k-points, spin-polarised) to 15 s (1,125 k-points) on 4 vCPUs (AMD EPYC), summing to 53 s.", "r²SCAN relaxation (8 atoms, 400 k-points, 10 steps): 28 s on 4 vCPUs (AMD EPYC).", "r²SCAN single point with band energies (8 atoms, 512 k-points, bands at 223 k-points): 18 s on 4 vCPUs (AMD EPYC).", "Together these used 7.7 vCPU-minutes."]}}